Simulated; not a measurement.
{"material": "amorphous Pb₅₀Ba₃₅Bi₁₅ oxide", "nominal_atomic_percent": {"Ba": 16.87, "Bi": 7.23, "O": 51.81, "Pb": 24.1}, "how_its_cells_were_made": "The learned potential PET-MAD-S 1.6 cooled 6 melts of about 101 atoms (starting temperature 3900 to 4400 K) at 85 to 97 K/ps, with its pressure corrected to DFT's, to 45% of their starting temperature, and then to 300 K in a few ps. VASP, in r²SCAN+rVV10 without spin, then relaxed each glass's atoms and volume at 0 K. Springs kept the hot anions from pairing. So fast a quench leaves more disorder than a real glass has, and the composition may really crystallise or unmix.", "cells": 6, "density": {"method": "The volume that VASP's r²SCAN+rVV10 gave after the learned potential's quench.", "known_error": "It was 4% from the measured density (root mean square) in 45 oxide glasses and dense films.", "g_per_cm3": 7.12}, "thermal_conductivity": {"method": "Calculated by the harmonic theory of Allen and Feldman, in r²SCAN+rVV10 without spin, by our plane-wave PAW DFT code. That relaxed each cell's atoms again at its volume, to 0.003 eV/Å, and found its force constants by perturbation theory, at 500 eV and Γ. They were interpolated to 4×4×4 wavevectors, with the long-ranged forces of the Born charges. A mode's diffusivity sums its couplings to the others by the heat flux, and we gave that sum's delta function a Gaussian's standard deviation of 0.5 to 0.54 meV, which is four spacings of the lower half of the modes. The modes have Bose–Einstein statistics, and the structure is frozen at every temperature. Anharmonicity, the long free paths of sound waves, any electrons' heat and a film's interfaces are left out.", "known_error": "It usually reads low, and it failed its check on films. For about 55 bulk oxide glasses at room temperature, it gave a median 0.8 of the measured value, and 0.65 to 1.1 for eight in ten. About a quarter of those were measured as diffusivities, which we multiplied by our own heat capacities. For 19 oxide and nitride films the median was 0.8 too, but that range was 0.5 to 1.6, and it predicted the changes between one laboratory's films no better than assuming none. In–Zn and In–Ga–Zn oxides read 0.45 to 0.75, and no oxide of Hf or Zr could be checked. Other temperatures are nearly unchecked, and the cold values can be much lower still, as Si₃N₄'s was at 100 K.", "numerical_tests": "In tests on three to fourteen oxide cells each, other k-points, a higher cutoff or HSE06 moved the value at 300 K by under 2%. Twice the atoms moved Al₂O₃'s by 2%, and SiO₂'s by −1 ± 8%. VASP's force constants, with our own sum, agreed within 3% in two cells.", "cautions": ["Some of these results are doubtful; see the notes after them."], "at_300_k_w_per_m_k": 0.326, "its_standard_error_over_the_cells": 0.009, "by_cell_at_300_k_w_per_m_k": {"1": 0.288, "2": 0.328, "3": 0.335, "4": 0.336, "5": 0.316, "6": 0.353}, "thermal_diffusivity_at_300_k_mm2_per_s": 0.2, "by_temperature_w_per_m_k": {"100 K": 0.211, "150 K": 0.258, "200 K": 0.291, "250 K": 0.312, "300 K": 0.326, "400 K": 0.343, "500 K": 0.351, "600 K": 0.356}, "notes_on_the_results": {"cautions": ["In cell 2, the Bragg reflections are near or over our limit for a glass, so there may be some crystalline order.", "In cell 1, some interpolated modes away from Γ are imaginary, and are left out."]}}, "minimum_thermal_conductivity": {"method": "Cahill and Pohl's formula, for comparison, with the speeds of sound from Voigt's averages of VASP's r²SCAN+rVV10 elastic constants. For those a learned potential proposed how the ions follow a strain.", "known_error": "For about 75 oxides and nitrides, the value at 300 K was a median 1.0 times the measured one, and 0.7 to 1.6 for eight in ten. Such cells' Young's moduli average about a fifth under the measured ones, so the speeds are probably a tenth low.", "longitudinal_and_transverse_speeds_km_per_s": [2.38, 1.25], "at_300_k_w_per_m_k": 0.34, "at_high_temperature_w_per_m_k": 0.34}, "thermodynamics": {"method": "Our harmonic sums over the same r²SCAN+rVV10 modes of our DFT code, at constant volume.", "known_error": "They weren't checked against measurements. They leave out anharmonicity, expansion, the glass transition and the configurational entropy.", "heat_capacity_j_per_g_k": {"100 K": 0.145, "150 K": 0.181, "200 K": 0.204, "250 K": 0.219, "300 K": 0.229, "400 K": 0.241, "500 K": 0.247, "600 K": 0.25}, "vibrational_entropy_at_300_k_j_per_k_and_mole_of_atoms": 34.5, "zero_point_energy_mev_per_atom": 39.9}, "vibrations": {"method": "Our sums over the same harmonic r²SCAN+rVV10 modes and Allen–Feldman diffusivities of our DFT code, with the cells pooled. A participation ratio is 1 where all atoms share a mode's energy equally.", "known_error": "They weren't checked against measurements. In four cells of various glasses, VASP's wavenumbers agreed within about 5 cm⁻¹ (root mean square). So small a cell describes the lowest band poorly, and overstates a localised mode's participation ratio.", "columns": ["per cent of the modes", "their mean diffusivity in mm²/s", "per cent of the conductivity at 300 K", "their mean participation ratio at Γ", "per cent of the infrared intensity at Γ, by the Born charges of every cell"], "by_wavenumber_per_cm": {"0 to 50": [12.4, 0.313, 21.8, 0.3, 0.4], "50 to 100": [21.7, 0.209, 25.4, 0.31, 1.9], "100 to 150": [14.5, 0.131, 10.5, 0.27, 3.8], "150 to 200": [6.9, 0.099, 3.6, 0.18, 6.7], "200 to 250": [7.3, 0.148, 5.5, 0.17, 11.2], "250 to 300": [7.1, 0.177, 6.2, 0.19, 11.9], "300 to 350": [7.0, 0.207, 6.7, 0.2, 14.5], "350 to 400": [6.5, 0.244, 6.9, 0.2, 15.0], "400 to 450": [4.7, 0.247, 4.7, 0.18, 11.9], "450 to 500": [4.8, 0.255, 4.6, 0.16, 10.9], "500 to 550": [3.8, 0.239, 3.2, 0.13, 7.4], "550 to 600": [2.2, 0.119, 0.8, 0.06, 2.8], "600 to 650": [0.9, 0.042, 0.1, 0.03, 1.5], "650 to 700": [0.1, 0.026, 0.0, 0.01, 0.1]}}, "dielectric_response": {"method": "Perturbation theory in r²SCAN+rVV10 by our DFT code, on a shifted 2×2×2 mesh, with the ions' part from the harmonic modes at Γ. One soft mode can dominate that part in a cell, so these are medians over every cell.", "known_error": "These weren't themselves checked against measurements. In 356 oxide cells both constants were a median 2% above those of a method in VASP, whose static constant erred by about 25% against measured oxides. That one was 1.6 to 1.8 times too high for five of nine films with much La or Zr, and only 0.4 to 0.6 of the four highest measured constants, those of Nb₂O₅, SrTa₂O₆, LaLuO₃ and a bismuth borate.", "electronic_dielectric_constant": 4.64, "static_dielectric_constant": 15.7, "mean_born_charges_e": {"Ba": 2.75, "Bi": 2.97, "O": -2.44, "Pb": 2.41}}, "run_times": ["r²SCAN+rVV10 relaxation, perturbation theory with a field and Allen–Feldman sums in our DFT code, 6 runs (97 to 104 atoms): 2,109 to 3,086 s each on 16 vCPUs (AMD EPYC)."]}